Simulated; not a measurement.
{"formula": "Cr6RuIr5", "space_group": "Immm", "property": "magnetic ground state among collinear orders", "method": {"name": "r²SCAN", "program": "dft", "known_error": "On metals of V to Ni other than oxides and halides in our tests, it told rightly whether a magnet has a net moment or is an antiferromagnet in 82 of 96, made strong magnets' net moments 14% too large on average, and gave moments to 13 of 22 that have no magnetic order. Its competing phases and elements may have used any of our builds. Put on one zero, their energies agreed within 0.13 meV per atom in nine of ten, but about one magnetic run in fifty ended in another state."}, "notes": ["The moments are spins alone, and a site's is that within a sphere whose radius is about 0.4 of its atom's shortest bond.", "A label such as Cr1 counts that element's sites, in the structure's order.", "The values with spin–orbit coupling rest on a further run, with no atom moved and the spins started along c. All the others leave it out.", "r²SCAN puts the magnetic metals Cr, Fe and Co too low in energy beside many of their compounds, so one that has been made can seem unstable, most of all where that element is among its competing phases.", "Plain r²SCAN's moments in the antiferromagnetic metals that we tested were about right where the measured ones are large, but 1 to 2 μB too high where those are about 2 μB or less. Plain r²SCAN also gives moments, small or large, to many metals that have no magnetic order.", "r²SCAN's large moments on Cr made several metals' volumes over 5% too large in our tests."], "caution": "Some of these results are doubtful; see the notes after them.", "structure": {"cell": {"a": 3.826, "b": 7.418, "c": 11.484}, "sites": [["Cr", "4g", 0, 0.2497, 0], ["Cr", "8l", 0, 0.2499, 0.3331], ["Ru", "2b", 0, 0.5, 0.5], ["Ir", "2c", 0.5, 0.5, 0], ["Ir", "4i", 0, 0, 0.1652], ["Ir", "4j", 0.5, 0, 0.3328]], "relaxed_in": "r²SCAN", "starting_structure": "a calculated one from the Alexandria database"}, "values": {"magnetic_order": "antiferromagnetic", "kind_of_order_is_decided_in_this_method": true, "net_moment_μB_per_formula_unit": 0.0, "site_moments_μB": {"Cr1": [2.62, -2.62], "Cr2": [2.64, -2.64], "Ru": [0.07, -0.07]}, "with_spin_orbit": {"sizes_of_spin_moments_μB": {"Cr": 2.62}}, "without_it_on_the_same_k_points": {"sizes_of_spin_moments_μB": {"Cr": 2.63}}, "list_of_orders": [{"order": "the ground state's order (spins opposed in all of the Cr2–Cr2 pairs at 2.70 Å, all of the Cr1–Cr2 pairs at 2.71 Å and none of the Cr1–Cr1 pairs at 3.71 Å)", "energy_meV_per_magnetic_atom": -235}, {"order": "spins opposed in all of the Cr2–Cr2 pairs at 2.70 Å, all of the Cr1–Cr2 pairs at 2.71 Å and all of the Cr1–Cr1 pairs at 3.71 Å", "energy_meV_per_magnetic_atom": -164}, {"order": "spins opposed in none of the Cr2–Cr2 pairs at 2.70 Å, all of the Cr1–Cr2 pairs at 2.71 Å and none of the Cr1–Cr1 pairs at 3.71 Å", "energy_meV_per_magnetic_atom": -139}, {"order": "parallel spins on Cr1 and Cr2 with Ru opposed", "energy_meV_per_magnetic_atom": 0}]}, "ground_state": {"method": "r²SCAN", "program": "dft", "energy_above_hull_meV_per_atom": 40}, "notes_on_the_results": {"notes": ["By their coarse meshes of k-points, the list's energies can be several meV off.", "Spins are opposed in all of the Cr2–Cr2 pairs at 2.70 Å and in all of the Cr1–Cr2 pairs at 2.71 Å. The spins form alternating (001) layers, 1.9 Å apart.", "This is the lowest state found from 35 collinear starts. The list's distances and energies, per Cr, are from rougher runs with fewer k-points, on one structure close to the final one. With the two compared states relaxed and with the full k-points, this state lies 184 meV per Cr below the state whose large Cr spins are parallel. The list leaves out further states, from −95 up."]}}